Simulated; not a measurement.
{"material": "amorphous SiO₂/largely crystalline HfO₂ with an oxide layer of 75% Sc and 25% Zr", "family": "dipole layers between amorphous silica and largely crystalline hafnia", "design": {"dopant": "Sc", "codopant": "Zr", "share": 25}, "added_cations_1e14_per_cm2": {"Sc": 5.44, "Zr": 1.81}, "method": "Learned potentials made this structure. NEP89 quenched the two films, and PET-MAD relaxed them, and then, with every mass set to 25 u, melted the middle of the stack at 5000 K, held it at 3200 K for 4.5 ps, cooled it to 1400 K in 9 ps and then to 100 K, and relaxed it. r²SCAN at 500 eV (PAW, Γ point, dipole correction) then relaxed it for up to 12 steps, towards 0.12 eV/Å. Atoms tagged 0 stayed where the potentials put them, and those tagged 2 moved as one body. The undoped stacks' and crystalline oxides' values were calculated beforehand in the DFT code, with the same PAW files. A threshold shift is the vacuum step of a blank, which is the same stack with a layer of HfO₂, less this stack's.", "check_against_measurements": "This method missed its check: for six elements, differences between mean shifts were 0.32 V off, where 0.25 was allowed and predicting no change gives 0.44. That supports a large change's direction, and not its size. The other quantities are unchecked. Measured with Sc alone, in other stacks: −0.05 V for a whole film of its oxide, with fixed charge taken out (Adachi et al., ECS Transactions 11(4), 157, 2007). No measured shift was compared for Zr.", "limits": "There is no silicon channel, gate metal or fixed charge, and the layer was put at the interface by hand. The potentials have no explicit long-range electrostatics. PET-MAD's energies favour large dipoles more than r²SCAN's do, so it probably exaggerates differences between layers. The slab's free faces can set its gap. The melt's height is fixed by an assumed volume for each oxide, which the added thickness mostly repeats.", "note": "This is one small glass. Its step scatters from glass to glass by 0.6 to 1.2 V, depending on the layer, so only the mean of many is a prediction. A state's shares are as the DFT code divides it among the atoms, and another division would give other shares.", "zero_of_the_shifts": "The blank only adds HfO₂ to HfO₂, which should shift nothing, yet its vacuum step lies 0.26 ± 0.05 V from that of the stack with no layer, for an unknown cause. So the zero of these shifts is unsure by about that much, and those from the blank were mostly more negative than the measured ones. This layer's mean shift is negative from the blank and positive from the stack with no layer, so the calculation doesn't show which way it moves a threshold.", "threshold_shift_of_all_cells_V": {"mean": -0.124, "standard_error": 0.065, "cells": 127, "mean_from_the_stack_with_no_layer": 0.14}, "r2SCAN": {"vacuum_step_hafnia_less_silica_eV": -0.334, "slab_gap_eV": 3.668, "highest_filled_state_shares": {"O": 0.95, "Si": 0.0, "Hf": 0.05, "Sc": 0.0, "Zr": 0.0}, "lowest_empty_state_shares": {"O": 0.21, "Si": 0.02, "Hf": 0.01, "Sc": 0.68, "Zr": 0.09}, "threshold_shift_V": -1.443, "largest_force_left_eV_per_angstrom": 0.572, "dopants": {"Sc": {"effective_coordination_number": 4.43, "oxygen_bond_angstrom": 2.047, "share_of_its_oxygens_on_Si": 0.52, "share_of_its_oxygens_on_Hf": 0.39}, "Zr": {"effective_coordination_number": 5.66, "oxygen_bond_angstrom": 2.094, "share_of_its_oxygens_on_Si": 0.5, "share_of_its_oxygens_on_Hf": 0.4}}, "Si_O_Si_bridges": 40, "oxygens_on_one_Si": 16, "O_O_bonds": 0}, "structure_from_the_learned_potentials": {"cell_angstrom": [10.5, 10.5, 29.0], "elements": "O O Si O Si Si Si O O O O Si O O O O O O O Si O Si O Si O Si Si O O Si O Si O O O O O Si O O Si O Si Si O O Si O O O O Si Si O O O Si O Si O O O O O O O O Si O Si Si O O O O O Hf O O Hf Hf Hf O O Hf O O O O O Hf O O Hf Hf Hf Hf O O O O O Hf O Hf O O O Hf O O O O O O O Hf Hf Hf Hf Hf O Hf Hf O O O O O O Hf O O Hf O O O Hf O O Hf O O O Sc Sc O O O O O O Zr O Sc O O O Zr Sc Sc O O Sc O", "tags": "101011100100100101101010100100100100001110111010000001001110011101100010112121111111211222211212121111211221211222221111112121111111211112211111111111111111111111111", "positions_angstrom": [[3.533, 1.141, 9.892], [4.858, 1.587, 7.584], [4.883, 6.684, 9.48], [4.294, 5.002, 6.662], [0.996, 4.212, 10.812], [7.637, 5.105, 12.376], [1.191, 7.176, 10.732], [9.667, 4.363, 6.066], [8.791, 8.791, 8.21], [1.49, 5.658, 10.226], [9.619, 6.216, 7.73], [8.195, 3.984, 6.687], [4.315, 5.602, 10.474], [8.882, 0.385, 5.115], [7.023, 5.058, 6.331], [8.251, 4.786, 10.913], [2.601, 3.229, 5.85], [6.536, 6.262, 12.068], [1.139, 0.843, 12.504], [2.325, 1.642, 5.951], [10.319, 3.515, 9.904], [7.65, 1.052, 5.961], [9.491, 0.76, 14.885], [9.894, 7.629, 8.466], [1.941, 10.175, 14.797], [5.708, 5.776, 6.919], [1.197, 8.036, 6.19], [2.195, 8.46, 10.757], [0.794, 8.129, 7.788], [0.125, 5.529, 6.636], [5.494, 7.96, 10.389], [8.999, 10.402, 8.215], [2.305, 1.253, 7.554], [5.443, 8.388, 13.034], [0.942, 1.291, 5.208], [7.701, 0.554, 7.513], [5.988, 5.991, 8.506], [3.509, 1.893, 8.461], [0.802, 5.586, 14.498], [0.25, 4.451, 12.223], [6.335, 7.866, 11.843], [0.524, 9.231, 5.338], [10.228, 4.67, 13.713], [8.525, 9.481, 12.798], [2.27, 3.307, 11.138], [8.339, 3.732, 8.284], [10.218, 7.67, 18.039], [3.242, 3.494, 8.47], [4.696, 9.592, 7.027], [5.389, 7.23, 6.257], [7.774, 2.646, 5.908], [4.857, 0.524, 6.326], [4.173, 8.086, 6.935], [6.186, 0.183, 10.435], [3.883, 7.493, 8.428], [3.593, 0.827, 5.342], [8.688, 3.598, 9.864], [7.823, 9.109, 14.203], [1.952, 6.328, 13.62], [1.544, 5.079, 7.296], [6.196, 0.616, 5.427], [1.09, 7.037, 12.382], [6.584, 4.139, 13.16], [10.242, 7.513, 10.048], [0.556, 6.672, 5.569], [8.936, 0.285, 9.785], [3.212, 5.429, 13.256], [10.387, 0.167, 5.695], [2.803, 8.039, 6.074], [2.924, 4.26, 7.065], [7.652, 0.785, 10.672], [10.269, 0.291, 7.305], [5.056, 2.8, 20.365], [0.039, 8.832, 19.118], [6.064, 4.595, 22.061], [5.01, 9.904, 20.422], [1.789, 6.341, 23.038], [4.929, 6.377, 20.852], [7.386, 2.626, 15.1], [0.813, 1.418, 14.444], [5.418, 6.1, 17.815], [3.682, 0.784, 15.776], [1.382, 4.362, 18.739], [8.326, 8.036, 21.144], [9.474, 1.092, 22.816], [5.124, 0.948, 17.467], [2.34, 7.727, 14.352], [6.062, 1.094, 22.068], [8.26, 2.842, 23.163], [3.118, 8.093, 23.0], [6.952, 6.347, 21.443], [7.438, 10.141, 19.416], [5.433, 7.9, 18.645], [1.789, 9.838, 23.042], [4.08, 8.143, 21.146], [6.952, 2.844, 21.444], [2.355, 6.067, 18.901], [8.258, 6.337, 23.158], [8.52, 4.604, 21.002], [9.582, 6.348, 18.696], [3.487, 10.247, 12.169], [2.805, 8.086, 19.505], [9.476, 4.593, 22.803], [3.166, 2.514, 17.007], [4.713, 2.778, 18.231], [3.114, 1.091, 22.989], [0.037, 2.835, 22.1], [6.882, 5.654, 19.232], [6.952, 9.845, 21.446], [8.447, 1.11, 21.141], [2.469, 6.037, 21.034], [8.257, 9.839, 23.169], [0.036, 6.34, 22.102], [0.036, 9.838, 22.111], [6.061, 8.094, 22.07], [0.749, 4.588, 23.876], [4.071, 4.563, 21.233], [3.95, 1.161, 21.162], [5.92, 9.723, 18.223], [8.597, 4.658, 18.869], [9.117, 2.498, 16.232], [10.109, 9.261, 12.8], [9.474, 8.093, 22.812], [1.73, 9.87, 19.289], [3.116, 4.594, 22.988], [9.726, 2.938, 18.287], [7.469, 2.762, 19.425], [2.58, 9.96, 21.191], [8.416, 0.887, 17.245], [4.02, 4.795, 18.985], [2.576, 8.251, 16.334], [3.009, 1.316, 19.285], [0.748, 1.093, 23.885], [8.863, 1.223, 19.164], [6.126, 6.476, 15.878], [3.531, 6.637, 17.174], [0.695, 2.01, 16.432], [1.788, 2.84, 23.036], [0.748, 8.087, 23.883], [4.314, 9.183, 15.937], [1.418, 2.466, 18.267], [0.398, 0.976, 19.331], [2.709, 2.894, 21.267], [6.874, 9.198, 16.613], [5.96, 8.377, 15.022], [4.344, 9.871, 10.461], [9.598, 8.281, 16.704], [8.414, 4.434, 16.735], [5.667, 4.071, 17.041], [5.207, 0.897, 14.573], [2.312, 9.963, 17.374], [1.201, 7.149, 17.514], [1.649, 9.326, 12.801], [4.838, 2.651, 12.278], [6.886, 4.551, 15.514], [7.804, 8.519, 11.668], [2.779, 2.067, 14.219], [10.106, 3.246, 14.421], [3.045, 1.762, 12.166], [4.64, 4.67, 12.159], [6.427, 1.912, 13.516], [7.777, 2.4, 10.497], [8.752, 5.405, 13.537], [8.661, 9.777, 15.973], [7.976, 0.526, 12.306]]}, "structure_after_r2SCAN": {"cell_angstrom": [10.5, 10.5, 29.0], "elements": "O O Si O Si Si Si O O O O Si O O O O O O O Si O Si O Si O Si Si O O Si O Si O O O O O Si O O Si O Si Si O O Si O O O O Si Si O O O Si O Si O O O O O O O O Si O Si Si O O O O O Hf O O Hf Hf Hf O O Hf O O O O O Hf O O Hf Hf Hf Hf O O O O O Hf O Hf O O O Hf O O O O O O O Hf Hf Hf Hf Hf O Hf Hf O O O O O O Hf O O Hf O O O Hf O O Hf O O O Sc Sc O O O O O O Zr O Sc O O O Zr Sc Sc O O Sc O", "tags": "101011100100100101101010100100100100001110111010000001001110011101100010112121111111211222211212121111211221211222221111112121111111211112211111111111111111111111111", "positions_angstrom": [[3.495, 1.21, 9.934], [4.858, 1.587, 7.584], [4.949, 6.8, 9.45], [4.294, 5.002, 6.662], [1.061, 4.474, 10.766], [7.576, 5.392, 12.197], [1.333, 7.384, 10.597], [9.667, 4.363, 6.066], [8.791, 8.791, 8.21], [1.622, 5.854, 10.108], [9.619, 6.216, 7.73], [8.195, 3.984, 6.687], [4.397, 5.847, 10.564], [8.882, 0.385, 5.115], [7.023, 5.058, 6.331], [8.248, 5.052, 10.759], [2.601, 3.229, 5.85], [6.729, 6.742, 12.104], [1.058, 1.112, 12.452], [2.325, 1.642, 5.951], [10.386, 3.723, 9.888], [7.65, 1.052, 5.961], [9.278, 1.212, 14.72], [9.894, 7.629, 8.466], [1.252, 10.143, 14.752], [5.708, 5.776, 6.919], [1.197, 8.036, 6.19], [2.347, 8.634, 10.538], [0.794, 8.129, 7.788], [0.125, 5.529, 6.636], [5.666, 8.136, 10.133], [8.999, 10.402, 8.215], [2.305, 1.253, 7.554], [5.459, 8.985, 12.524], [0.942, 1.291, 5.208], [7.701, 0.554, 7.513], [5.988, 5.991, 8.506], [3.509, 1.893, 8.461], [0.687, 5.999, 14.396], [0.254, 4.845, 12.108], [6.478, 8.218, 11.578], [0.524, 9.231, 5.338], [10.2, 4.994, 13.593], [8.516, 9.768, 12.669], [2.368, 3.633, 11.218], [8.339, 3.732, 8.284], [10.166, 8.273, 18.02], [3.242, 3.494, 8.47], [4.696, 9.592, 7.027], [5.389, 7.23, 6.257], [7.774, 2.646, 5.908], [4.857, 0.524, 6.326], [4.173, 8.086, 6.935], [6.176, 0.412, 10.358], [3.883, 7.493, 8.428], [3.593, 0.827, 5.342], [8.741, 3.774, 9.848], [7.815, 9.356, 14.059], [1.966, 6.588, 13.575], [1.544, 5.079, 7.296], [6.196, 0.616, 5.427], [1.227, 7.305, 12.258], [6.419, 4.426, 12.786], [10.301, 7.609, 10.034], [0.556, 6.672, 5.569], [8.931, 0.43, 9.738], [3.143, 5.565, 13.305], [10.387, 0.167, 5.695], [2.803, 8.039, 6.074], [2.924, 4.26, 7.065], [7.644, 0.982, 10.602], [10.269, 0.291, 7.305], [5.098, 3.474, 20.195], [0.098, 9.51, 18.971], [6.099, 5.264, 21.878], [5.064, 10.574, 20.209], [1.824, 7.01, 22.855], [4.975, 7.046, 20.657], [7.419, 3.291, 14.917], [0.695, 1.596, 14.411], [5.405, 6.766, 17.613], [3.914, 1.337, 15.774], [1.455, 4.957, 18.449], [8.367, 8.684, 20.959], [9.509, 1.762, 22.633], [5.229, 1.617, 17.425], [2.459, 7.987, 14.222], [6.097, 1.763, 21.885], [8.295, 3.511, 22.979], [3.154, 8.762, 22.816], [6.987, 7.016, 21.26], [7.559, 10.72, 19.274], [5.452, 8.56, 18.455], [1.824, 10.507, 22.858], [4.11, 8.8, 20.954], [6.988, 3.513, 21.26], [2.314, 6.702, 18.703], [8.293, 7.006, 22.975], [8.532, 5.246, 20.827], [9.803, 6.892, 18.78], [3.338, 10.375, 12.275], [2.836, 8.732, 19.31], [9.511, 5.262, 22.62], [3.224, 3.148, 16.829], [4.729, 3.494, 18.088], [3.15, 1.76, 22.806], [0.073, 3.504, 21.916], [6.952, 6.332, 18.985], [6.988, 10.514, 21.263], [8.476, 1.776, 20.959], [2.494, 6.697, 20.84], [8.293, 10.508, 22.986], [0.072, 7.009, 21.919], [0.071, 10.508, 21.928], [6.097, 8.764, 21.887], [0.784, 5.257, 23.692], [4.105, 5.24, 21.055], [3.984, 1.835, 20.988], [6.018, 10.375, 18.138], [8.638, 5.28, 18.697], [9.094, 3.036, 16.077], [10.071, 9.484, 12.639], [9.51, 8.762, 22.628], [1.816, 10.522, 19.096], [3.152, 5.264, 22.804], [9.77, 3.539, 18.09], [7.525, 3.408, 19.242], [2.636, 10.618, 21.008], [8.401, 1.432, 17.114], [4.044, 5.461, 18.816], [2.472, 8.844, 16.118], [3.043, 1.967, 19.108], [0.784, 1.762, 23.702], [8.942, 1.846, 19.004], [6.079, 7.108, 15.671], [3.494, 7.27, 17.024], [0.651, 2.372, 16.304], [1.823, 3.509, 22.853], [0.783, 8.756, 23.7], [4.146, 9.773, 15.451], [1.456, 3.055, 18.037], [0.463, 1.608, 19.176], [2.752, 3.559, 21.085], [6.652, 9.866, 16.34], [5.859, 8.95, 14.739], [4.39, 9.909, 10.678], [9.244, 8.756, 16.839], [8.463, 5.038, 16.572], [5.716, 4.725, 16.877], [5.461, 1.364, 14.59], [2.475, 10.625, 17.164], [1.116, 7.83, 17.324], [1.538, 9.49, 12.803], [4.752, 2.666, 12.29], [6.954, 5.201, 15.35], [7.918, 8.895, 11.415], [2.754, 2.05, 14.219], [10.183, 3.568, 14.288], [2.949, 1.841, 12.078], [4.351, 4.626, 12.076], [6.56, 2.309, 13.384], [7.846, 2.604, 10.533], [8.655, 5.564, 13.441], [8.521, 10.241, 15.864], [7.97, 0.797, 12.243]]}, "run_times": ["melt and quench of 2 cells with the learned potential PET-MAD, 64 runs (165 atoms): 1,986 to 4,777 s each on 4 vCPUs (AMD EPYC, Intel Xeon).", "r²SCAN relaxation, 128 runs (165 atoms): 116 to 967 s each on 16 vCPUs (AMD EPYC, Intel Xeon).", "HSE06 single point, 4 runs (165 atoms): 430 to 681 s each on 16 vCPUs (AMD EPYC)."]}